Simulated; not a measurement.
{"formula": "U3VSb5", "space_group": "P6_3/mcm", "property": "relaxed structure and formation energy", "method": {"name": "r²SCAN", "program": "dft", "known_error": "On compounds of Pa to Cm in our tests, with or without rVV10, it missed over 50 measured formation enthalpies by 0.07 to 0.08 eV per atom and 147 volumes by 2.2% on average. Its competing phases and elements may have used any of our builds. Put on one zero, their energies agreed within 0.13 meV per atom in nine of ten, but about one magnetic run in fifty ended in another state."}, "notes": ["A learned potential took the relaxation's first steps, and DFT finished it. No distortion of lower symmetry was looked for, except any that an order of spins or orbitals brings, so the crystal may be unstable against one.", "In our tests the cohesive energies of 22 transition metals missed by 0.4 eV per atom on average, and a compound carries its elements' errors in proportion.", "In our tests the cohesive energies of Th to Cm missed by up to 1 eV per atom.", "The states at the Fermi level are averaged over about 0.1 eV.", "A label such as Sb1 counts that element's sites, in the structure's order.", "Our list of phases has no other structure of this formula, so none was compared.", "A partly filled 5f shell has several states in r²SCAN, and a calculation can end in one that is up to 0.1 eV per atom above the lowest, with another gap and another ranking of the magnetic orders. In our tests, r²SCAN's volumes for metals with moments on uranium ran from 4% too small to 7% too large.", "The moments on uranium are the spins alone, without the orbital moment, which opposes the spin and is usually as large or larger. The real moments on uranium, and their order, may be quite different, and in many such metals they vanish.", "Uranium has no stable isotope, so this crystal is radioactive.", "DFT can miss strong correlation in the 5f bands of uranium, so the real states at the Fermi level may be quite different.", "r²SCAN can give a metal moments that are too large, or that the real one lacks, and can choose the wrong order."], "values": {"formation_energy_eV_per_atom": -0.602, "energy_above_hull_meV_per_atom": 0, "cohesive_energy_eV_per_atom": 4.36, "band_gap_eV": 0.0, "states_at_fermi_level_per_eV_per_atom": 0.59, "unenhanced_sommerfeld_coefficient_mJ_per_K2_per_mol_of_atoms": 1.39, "density_g_per_cm3": 9.93, "volume_Å3_per_atom": 25.54, "magnetic_order": "ferromagnetic", "kind_of_order_is_decided_in_this_method": true, "net_moment_μB_per_formula_unit": 9.96, "formation_energy_with_spin_orbit_eV_per_atom": -0.597, "band_gap_with_spin_orbit_eV": 0.0, "states_at_fermi_level_with_spin_orbit_per_eV_per_atom": 0.62, "dimensions_of_bonding": 3, "is_polar": false, "nearest_neighbours_Å": {"V–Sb": 2.83, "Sb–Sb": 3.11, "U–Sb": 3.15}, "neighbours": {"U": "9 Sb at 3.15 to 3.33 Å and 2 U at 3.74 Å", "V": "6 Sb at 2.83 Å and 2 V at 3.11 Å", "Sb1": "2 Sb at 3.11 Å and 6 U at 3.26 Å", "Sb2": "2 V at 2.83 Å (67° apart) and 5 U (2 at 3.15, 1 at 3.30 and 2 at 3.33 Å)"}, "shortest_distances_of_other_pairs_Å": {"U–V": 3.9}, "lowest_mixture_of_other_formulas": [{"formula": "UVSb3", "space_group": "Pbcm", "share_of_atoms": 0.556, "formation_energy_eV_per_atom": -0.446, "structure_is_from": "Alexandria"}, {"formula": "USb", "space_group": "R-3m", "share_of_atoms": 0.444, "formation_energy_eV_per_atom": -0.744, "structure_is_from": "the Materials Project"}], "energy_above_that_mixture_meV_per_atom": -23}, "structure": {"cell": {"a": 9.244, "c": 6.211}, "sites": [["U", "6g", 0.387, 0, 0.25], ["V", "2b", 0, 0, 0], ["Sb", "4d", "1/3", "2/3", 0], ["Sb", "6g", 0.744, 0, 0.25]], "relaxed_in": "r²SCAN", "before_relaxation": {"source": "a calculated one from the Materials Project", "left_out_as_compressed": true, "compared_with": "the relaxed cell, which is over 3% larger"}}, "notes_on_the_results": {"notes": ["The values with spin–orbit coupling rest on a further run, with no atom moved and the spins started along c. All the others leave it out. With Pa to Cm we haven't tested the coupling's effect on the formation energy against measurement, and it can differ much between functionals and between programs. The coupling's change in the states at the Fermi level is only rough, above all near a band's edge, since its tetrahedra aren't corrected for the bands' curvature.", "The hull is built from a list of measured and predicted phases of these elements, in the same method. Most of those were relaxed by a learned potential and then loosely by DFT, which in a few left the potential's cell as it was. Where a further search of such a phase's structure and magnetic order ended lower and lowers the hull, that result counts.", "The formation energy is relative to α-U, bcc V and rhombohedral Sb.", "The relaxed crystal is itself among the listed phases, one from the Materials Project, and the Materials Project or the COD lists a sample in its space group."]}, "run_times": {"relaxation_and_ground_state": ["r²SCAN single point, 2 runs (18 atoms): 16 s (175 k-points, light settings) and 29 s (36 k-points, spin-polarised) on 4 vCPUs (AMD EPYC).", "r²SCAN single point, 7 runs (spin-polarised): from 16 s (18 atoms, 175 k-points, light settings) to 67 s (36 atoms, 126 k-points, light settings) on 16 vCPUs (AMD EPYC), summing to 4.2 min.", "r²SCAN relaxation, 4 runs (18 atoms, spin-polarised): from 2.8 min to 9.6 min (both of those: 96 k-points, 6 steps) on 16 vCPUs (AMD EPYC), summing to 23 min.", "r²SCAN single point, 4 runs (spin-polarised): from 78 s (18 atoms, 175 k-points, light settings) to 7.0 min (36 atoms, 126 k-points, light settings) on 16 vCPUs (AMD EPYC), summing to 14 min.", "r²SCAN single point, 2 runs (spin-polarised, light settings): 8.6 min (18 atoms, 175 k-points) and 37 min (36 atoms, 100 k-points) on 32 vCPUs.", "r²SCAN single point with band energies (18 atoms, 216 k-points, bands at 72 k-points, spin-polarised): 51 s on 16 vCPUs (AMD EPYC).", "r²SCAN single point with density of states (18 atoms, 80 k-points, 640-point k-mesh for the density of states, spin-polarised): 33 s on 16 vCPUs (AMD EPYC).", "r²SCAN+SOC single point with density of states (18 atoms, 80 k-points, 640-point k-mesh for the density of states): 2.0 min on 16 vCPUs (AMD EPYC).", "Together these used 36 vCPU-hours."]}}